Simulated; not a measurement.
{"formula": "Cd3TeS2", "space_group": "Fdd2", "property": "point defect", "of": {"defect": "Te vacancy"}, "method": {"name": "DD-RSH-CAM supercell at one k-point, with the atoms held where r²SCAN+rVV10 left them after a search in PBEsol, and corrected for its size", "program": "VASP 6.6.1, with our DFT code for the band gap and the permittivities, and pydefect 0.10.1 for the correction", "known_error": "Seven anion vacancies' levels were 0.2 eV from measured ones on average."}, "notes": ["Charges from +2 to 0 were calculated, in a supercell of 72 atoms whose images lie 12.1 Å apart. There, at one mean-value k-point, away from Γ, VASP relaxed seven defect structures with PBEsol, and then, with r²SCAN+rVV10, the best at each charge that the defect held. A relaxation stops, often at its first step in the second functional, once it is predicted to gain under 4 meV more in the first or 8 meV in the second, and that gain is counted. One that runs out of steps may have up to 50 meV left. The size correction (after Kumagai and Oba) uses a static permittivity of 9.8 to 9.9 by axis.", "VASP then ran DD-RSH-CAM on four of the defect's structures and on the perfect cell, with the atoms held. Those are the states that were stable in r²SCAN or might become so, and the hybrid hasn't tested any other charge. The valence-band top is the perfect cell's highest level, moved by r²SCAN's step from its k-point to the true top, and the gap of 2.1 eV is DD-RSH-CAM's by our DFT code. These values leave out spin–orbit coupling, which narrows the ground state's gap by 0.10 eV. DD-RSH-CAM's share of exact exchange falls from 100% at short range to 16% at long range, which is the inverse of the crystal's electronic permittivity, and is half way between at 0.4 Å.", "The remaining notes are on the crystal's structure and ground state.", "Without spin–orbit coupling, a narrow gap in r²SCAN+rVV10 of a compound of Sb, Te, Hg or Tl can be too wide as well as too narrow."], "caution": "Some of these results are doubtful; see the notes after them.", "values": {"host_band_gap_eV": 2.1, "stable_charges": [2, 0], "further_charges_may_be_stable": true, "transition_levels": [{"charges": "+2/0", "above_valence_band_eV": 1.3, "below_conduction_band_eV": 0.79}]}, "structure": {"cell": {"a": 8.579, "b": 25.74, "c": 12.114}, "sites": [["Cd", "16b", 0.0005, 0.2406, 0], ["Cd", "16b", 0.0184, 0.4186, 0.5164], ["Cd", "16b", 0.0182, 0.0783, 0.511], ["Te", "16b", 0.0017, 0.3295, 0.1331], ["S", "8a", 0, 0, 0.1355], ["S", "8a", 0, 0, 0.6361], ["S", "16b", 0.0006, 0.164, 0.1334]], "relaxed_in": "r²SCAN+rVV10", "starting_structure": "a calculated one from the Alexandria database"}, "ground_state": {"method": "r²SCAN+rVV10", "program": "our DFT code", "energy_above_hull_meV_per_atom": 23, "magnetic_order": "none"}, "notes_on_the_results": {"notes": ["As the Fermi level rises through the gap, the defect's charge goes from +2 to 0. (+2/0) lies 1.30 eV above the valence-band top and 0.79 eV below the conduction-band bottom. It takes more than one electron at once (negative U), and there the charge +1 lies 0.45 eV higher. No negative state was found to be stable in the gap.", "Counting from the valence-band top, the study from r²SCAN+rVV10's energies, in HSE06's gap of 1.7 eV, has (+2/0) at 0.86 eV. That puts (+2/0) 0.81 eV below HSE06's conduction-band bottom.", "At a charge of +2, its 4 nearest Cd (at first 2.80 Å away) move about 0.5 Å outwards. At a charge of 0, its 4 nearest Cd (at first 2.80 Å away) move by up to 0.4 Å outwards and 0.9 Å inwards.", "No run was made at a negative charge, since the search stops where PBEsol shows no level of the defect's own for more electrons, so such a state isn't ruled out."]}, "run_times": {"this_property": ["Our DFT code, r²SCAN DFPT permittivity and Born charges with their ground state (24 atoms, 48 k-points, further k-points of its own for the field's response): 3.5 min on 16 vCPUs (AMD EPYC).", "Our DFT code, RPA@r²SCAN dielectric matrix at one q-point with its ground state (24 atoms, 2 k-points, 2,790 empty bands, 100 eV screening cutoff): 2.2 min on 16 vCPUs (AMD EPYC).", "Our DFT code, DD-RSH-CAM single point (24 atoms, 32 k-points): 7.9 min on 32 vCPUs (AMD EPYC).", "Our DFT code, r²SCAN single point (24 atoms, 15 k-points): 34 s on 4 vCPUs (AMD EPYC).", "Our DFT code, r²SCAN single point (24 atoms, 75 k-points): 25 s on 16 vCPUs (AMD EPYC).", "Our DFT code, r²SCAN single point with band energies (24 atoms, 15 k-points, bands at 33 k-points): 31 s on 16 vCPUs (AMD EPYC).", "Our DFT code, r²SCAN single point with band energies (24 atoms, 15 k-points, bands at 4 k-points): 37 s on 4 vCPUs (AMD EPYC).", "Our DFT code, HSE06 single point (24 atoms, 32 k-points): 5.4 min on 32 vCPUs (AMD EPYC).", "Our DFT code, r²SCAN single point with band energies (24 atoms, 32 k-points, bands at 4 k-points): 42 s on 4 vCPUs (AMD EPYC).", "Our DFT code, r²SCAN DFPT Γ-point phonons, permittivity and Born charges with their ground state (24 atoms, 48 k-points, further k-points of its own for the field's response): 7.0 min on 16 vCPUs (AMD EPYC).", "pydefect, finite-size charge corrections, 12 runs: 2 to 7 s each on 4 vCPUs, summing to 33 s.", "Its runs, timed or not, include those on the perfect crystal, and the semilocal search for the defect's structures."]}}